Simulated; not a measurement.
{"formula": "LaMg2Al10", "space_group": "Fmmm", "property": "plasma frequency and Fermi velocity", "method": {"name": "r²SCAN", "program": "The DFT code and BoltzTraP2 26.3.1", "known_error": "In our tests on 28 metals, its plasma frequencies missed the measured ones by 13% in the median and were mostly too high, most of all in the magnets Fe and FeSn, at 1.7 and 2.6 times the measured."}, "notes": ["BoltzTraP2 interpolated the bands from 2835 irreducible k-points. The sums over the Fermi surface are at 300 K, without spin–orbit coupling. The plasma frequency is Drude's, unscreened. All electrons are taken to have one mean free path λ, which isn't calculated. Correlations that make electrons heavier are left out."], "structure": {"cell": {"a": 5.511, "b": 13.224, "c": 13.356}, "sites": [["La", "4a", 0, 0, 0], ["Mg", "8d", 0.25, 0, 0.25], ["Al", "8e", 0.25, 0.25, 0], ["Al", "16m", 0, 0.1141, 0.3923], ["Al", "16m", 0, 0.1818, 0.1758]], "relaxed_in": "r²SCAN", "starting_structure": "a calculated one from the Alexandria database"}, "values": {"plasma_frequency_eV": 5.97, "rms_fermi_velocity_1e5_m_per_s": 7.57, "resistivity_times_mean_free_path_1e-16_ohm_m2": 11.2, "lowest_plasma_frequency_eV": 5.46, "highest_plasma_frequency_eV": 6.32, "resistivity_times_mean_free_path_along_best_axis_1e-16_ohm_m2": 10.2, "resistivity_times_mean_free_path_along_worst_axis_1e-16_ohm_m2": 12.9}, "ground_state": {"method": "r²SCAN", "program": "dft", "energy_above_hull_meV_per_atom": 77, "magnetic_order": "none"}, "notes_on_the_results": {"notes": ["The plasma frequency is 6.32 eV along a, 6.11 along c and 5.46 along b, with a root mean square of 5.97. On their own k-mesh, these sums have 0.45 states per eV and atom at the Fermi level.", "The resistivity times λ is 10.2 × 10⁻¹⁶ Ω m² along a, 11.0 along c and 12.9 along b, with a harmonic mean of 11.2."]}, "run_times": {"this_property": ["r²SCAN single point with band energies, 10 runs (13 atoms, 180 k-points): from 6 s (bands at 160 k-points) to 59 s (bands at 1,417 k-points) on 16 vCPUs (Intel Xeon), summing to 4.0 min.", "BoltzTraP2, band interpolation and Boltzmann transport, 5 runs (13 atoms, 9 bands): from 7 s (69 irreducible k-points) to 48 s (2,835 irreducible k-points) on 4 vCPUs (AMD EPYC), summing to 92 s.", "Together these used 71 vCPU-minutes."]}}